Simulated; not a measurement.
{"material": "amorphous SiO₂/largely crystalline HfO₂ with an oxide layer of 50% Ba and 50% Y, at 3.6×10¹⁴ cations/cm²", "family": "thinner and thicker dipole layers between amorphous silica and largely crystalline hafnia", "design": {"dopant": "Y", "codopant": "Ba", "share": 50, "cations": 4}, "added_cations_1e14_per_cm2": {"Ba": 1.81, "Y": 1.81}, "method": "Learned potentials made this structure. NEP89 quenched the two films, and PET-MAD relaxed them, and then, with every mass set to 25 u, melted the middle of the stack at 5000 K, held it at 3200 K for 4.5 ps, cooled it to 1400 K in 9 ps and then to 100 K, and relaxed it. r²SCAN at 500 eV (PAW, Γ point, dipole correction) then relaxed it for up to 12 steps, towards 0.12 eV/Å. Atoms tagged 0 stayed where the potentials put them, and those tagged 2 moved as one body. The undoped stacks' and crystalline oxides' values were calculated beforehand in the DFT code, with the same PAW files. A threshold shift is the vacuum step of a blank, which is the same stack with a layer of HfO₂, less this stack's. The blank's layer has as many cations as this one. What HSE06 adds to the blank is taken from a blank with eight. No cell was tested for whether bonds still join the silica to the hafnia.", "check_against_measurements": "At this dose the method failed its check. With La, Al and Y, mean shifts from the blank were 0.165 V off, where predicting no shift gives 0.166, though the three came out in the measured order. From the stack with no layer, which wasn't the check's zero, they were 0.05 V off. The measured values were interpolated or scaled from other doses, and the other elements and quantities are unchecked at this one. No measured shift was compared for Ba. Measured with Y alone, in other stacks: −0.14 V for 0.1 nm of its oxide, and −0.22 V for 0.7 nm (Zheng et al., IEEE Transactions on Electron Devices, 2022).", "limits": "There is no silicon channel, gate metal or fixed charge, and the layer was put at the interface by hand. The potentials have no explicit long-range electrostatics. PET-MAD's energies favour large dipoles more than r²SCAN's do, so it probably exaggerates differences between layers. The slab's free faces can set its gap. The melt's height is fixed by an assumed volume for each oxide, which the added thickness mostly repeats.", "note": "This is one small glass. Its step scatters from glass to glass by 0.6 to 1.2 V, depending on the layer, so only the mean of many is a prediction. A state's shares are as the DFT code divides it among the atoms, and another division would give other shares.", "zero_of_the_shifts": "The blank only adds HfO₂ to HfO₂, which should shift nothing, yet its vacuum step lies 0.21 ± 0.05 V from that of the stack with no layer, for an unknown cause. So the zero of these shifts is unsure by about that much, and those from the blank were mostly more negative than the measured ones.", "threshold_shift_of_all_cells_V": {"mean": -0.535, "standard_error": 0.074, "cells": 128, "mean_from_the_stack_with_no_layer": -0.322}, "r2SCAN": {"vacuum_step_hafnia_less_silica_eV": -0.679, "slab_gap_eV": 4.217, "highest_filled_state_shares": {"O": 0.92, "Si": 0.0, "Hf": 0.05, "Ba": 0.03, "Y": 0.0}, "lowest_empty_state_shares": {"O": 0.45, "Si": 0.03, "Hf": 0.46, "Ba": 0.02, "Y": 0.04}, "threshold_shift_V": -0.649, "largest_force_left_eV_per_angstrom": 0.757, "dopants": {"Ba": {"effective_coordination_number": 4.69, "oxygen_bond_angstrom": 2.706, "share_of_its_oxygens_on_Si": 0.45, "share_of_its_oxygens_on_Hf": 0.64}, "Y": {"effective_coordination_number": 5.0, "oxygen_bond_angstrom": 2.265, "share_of_its_oxygens_on_Si": 0.5, "share_of_its_oxygens_on_Hf": 0.7}}, "Si_O_Si_bridges": 44, "oxygens_on_one_Si": 8, "O_O_bonds": 0}, "structure_from_the_learned_potentials": {"cell_angstrom": [10.5, 10.5, 28.0], "elements": "O Si O O Si O O O Si O O O Si Si O O Si O O Si Si Si O O O O O O O Si Si O O Si O Si Si O Si O O O O O O O Si O O Si O Si O Si O Si O O O Si O O O Si O O Si Si O O O O O O Hf O O Hf O Hf O Hf O O Hf O O O O O O Hf O O Hf Hf O O Hf O Hf O O O O O O Hf Hf Hf O Hf O Hf Hf O Hf O O O O Hf O O O Hf Hf O O Hf O O O Hf O O Hf O O O Hf O O O O Ba O O Y Ba Y O O", "tags": "111010011110011110000000011011011100110100001000111110100110100100001011222122221211212122112121111122112111112221121122112212211222121112221221111111111", "positions_angstrom": [[1.12, 5.991, 14.387], [1.933, 10.073, 15.281], [5.988, 6.203, 9.223], [5.727, 4.44, 7.449], [2.938, 8.119, 11.241], [9.86, 3.636, 6.049], [4.069, 10.345, 7.788], [7.748, 7.646, 10.694], [0.559, 2.204, 12.011], [6.761, 3.795, 9.739], [8.771, 8.633, 13.203], [3.89, 1.062, 5.445], [5.192, 7.603, 6.233], [6.008, 0.932, 11.226], [0.749, 5.141, 10.197], [3.216, 5.734, 9.229], [1.661, 6.215, 9.4], [2.062, 2.992, 5.798], [9.553, 6.292, 6.207], [6.739, 4.906, 8.606], [4.602, 10.347, 6.242], [10.162, 10.208, 6.675], [0.714, 2.523, 7.985], [4.682, 3.587, 5.361], [3.867, 2.398, 7.704], [0.499, 0.303, 15.078], [2.05, 1.642, 12.391], [0.279, 1.008, 5.878], [8.82, 2.168, 9.277], [8.475, 8.598, 9.535], [3.622, 2.554, 6.084], [1.712, 7.603, 10.285], [4.581, 1.354, 12.001], [8.987, 7.938, 11.786], [6.201, 0.14, 6.41], [4.479, 6.776, 9.077], [2.326, 7.041, 14.207], [0.497, 1.788, 10.449], [4.22, 1.172, 8.73], [3.05, 1.142, 9.876], [7.399, 4.626, 5.473], [4.439, 8.884, 5.535], [8.222, 4.952, 7.92], [5.248, 6.187, 5.439], [5.6, 1.091, 9.604], [1.017, 6.368, 7.915], [5.783, 4.693, 5.856], [9.318, 7.638, 8.543], [9.799, 6.468, 11.956], [10.235, 4.984, 11.451], [2.928, 9.701, 11.661], [3.13, 0.829, 11.472], [9.868, 1.616, 12.855], [8.778, 4.847, 6.374], [6.463, 10.086, 11.902], [7.301, 9.563, 6.913], [8.658, 9.953, 6.134], [0.565, 3.866, 12.425], [2.924, 7.266, 12.646], [10.303, 7.266, 7.299], [7.186, 2.067, 11.486], [10.142, 0.188, 8.229], [4.367, 7.405, 7.604], [7.978, 2.984, 10.404], [7.586, 9.566, 8.515], [0.325, 8.695, 6.645], [10.347, 1.604, 8.996], [0.586, 2.57, 6.37], [8.908, 4.108, 11.127], [6.732, 8.081, 6.51], [9.578, 9.097, 10.685], [4.271, 7.818, 10.336], [8.837, 9.383, 20.624], [5.337, 6.66, 20.824], [1.838, 8.135, 22.21], [6.945, 6.406, 15.146], [3.579, 1.739, 22.633], [0.084, 0.298, 21.103], [5.33, 4.131, 20.627], [0.084, 5.547, 21.11], [5.263, 2.378, 16.755], [5.34, 8.134, 22.214], [3.51, 5.24, 18.88], [1.534, 4.964, 16.898], [7.085, 0.296, 21.111], [0.073, 7.98, 18.884], [7.083, 1.736, 22.638], [7.297, 2.726, 18.167], [0.087, 9.43, 22.577], [1.835, 6.66, 20.822], [5.3, 5.093, 16.955], [8.878, 3.936, 18.508], [1.834, 1.411, 20.818], [8.973, 7.779, 16.929], [8.831, 2.883, 22.214], [1.875, 8.985, 18.616], [3.553, 0.028, 18.921], [1.925, 2.368, 16.734], [6.932, 1.05, 16.949], [1.968, 8.609, 14.617], [1.832, 2.882, 22.211], [7.09, 9.43, 22.587], [3.315, 0.389, 15.13], [9.764, 2.696, 16.044], [3.587, 6.99, 22.633], [3.648, 7.96, 18.803], [3.621, 2.706, 18.644], [5.413, 3.787, 18.423], [0.136, 1.233, 17.11], [3.7, 6.537, 17.234], [0.084, 1.735, 22.634], [3.585, 5.547, 21.108], [8.836, 6.661, 20.823], [3.647, 1.172, 17.17], [1.872, 3.78, 18.504], [8.834, 1.413, 20.821], [0.073, 6.557, 17.426], [1.851, 7.508, 17.126], [3.589, 9.432, 22.585], [0.088, 6.988, 22.638], [1.854, 10.194, 16.973], [8.859, 9.189, 18.496], [5.342, 9.381, 20.628], [5.335, 1.409, 20.824], [7.094, 5.194, 18.921], [8.838, 8.134, 22.211], [7.084, 5.546, 21.112], [0.102, 5.279, 19.022], [3.604, 6.516, 15.096], [3.584, 0.297, 21.108], [7.075, 4.178, 22.588], [1.841, 9.382, 20.624], [5.308, 10.323, 16.97], [5.331, 2.884, 22.213], [7.064, 0.028, 18.905], [0.134, 0.022, 18.926], [5.413, 9.041, 18.551], [8.826, 4.133, 20.63], [7.089, 6.986, 22.639], [1.832, 4.131, 20.628], [7.21, 6.56, 17.058], [0.077, 4.178, 22.584], [3.58, 4.182, 22.585], [7.137, 0.724, 15.003], [7.173, 8.001, 18.683], [5.704, 4.562, 14.478], [5.357, 7.665, 16.997], [8.863, 0.14, 16.991], [8.998, 0.125, 14.056], [5.52, 9.237, 14.096], [0.814, 3.883, 15.127], [8.95, 5.229, 16.994], [0.062, 2.718, 18.608]]}, "structure_after_r2SCAN": {"cell_angstrom": [10.5, 10.5, 28.0], "elements": "O Si O O Si O O O Si O O O Si Si O O Si O O Si Si Si O O O O O O O Si Si O O Si O Si Si O Si O O O O O O O Si O O Si O Si O Si O Si O O O Si O O O Si O O Si Si O O O O O O Hf O O Hf O Hf O Hf O O Hf O O O O O O Hf O O Hf Hf O O Hf O Hf O O O O O O Hf Hf Hf O Hf O Hf Hf O Hf O O O O Hf O O O Hf Hf O O Hf O O O Hf O O Hf O O O Hf O O O O Ba O O Y Ba Y O O", "tags": "111010011110011110000000011011011100110100001000111110100110100100001011222122221211212122112121111122112111112221121122112212211222121112221221111111111", "positions_angstrom": [[1.176, 5.886, 14.409], [2.543, 9.687, 14.816], [5.98, 6.192, 9.22], [5.727, 4.44, 7.449], [2.902, 7.98, 11.163], [9.86, 3.636, 6.049], [4.069, 10.345, 7.788], [7.812, 7.451, 10.625], [0.8, 2.176, 11.952], [6.812, 3.851, 9.797], [8.75, 8.382, 13.146], [3.89, 1.062, 5.445], [5.192, 7.603, 6.233], [6.174, 0.799, 10.981], [0.782, 5.061, 10.053], [3.244, 5.71, 9.224], [1.691, 6.19, 9.348], [2.062, 2.992, 5.798], [9.553, 6.292, 6.207], [6.739, 4.906, 8.606], [4.602, 10.347, 6.242], [10.162, 10.208, 6.675], [0.714, 2.523, 7.985], [4.682, 3.587, 5.361], [3.867, 2.398, 7.704], [1.134, -0.065, 14.6], [2.286, 1.615, 12.313], [0.279, 1.008, 5.878], [8.837, 2.187, 9.235], [8.44, 8.571, 9.549], [3.622, 2.554, 6.084], [1.686, 7.632, 10.125], [4.799, 0.984, 11.935], [9.025, 7.753, 11.716], [6.201, 0.14, 6.41], [4.479, 6.776, 9.077], [2.594, 6.587, 13.929], [0.504, 1.647, 10.465], [4.22, 1.172, 8.73], [3.126, 1.006, 9.912], [7.399, 4.626, 5.473], [4.439, 8.884, 5.535], [8.222, 4.952, 7.92], [5.248, 6.187, 5.439], [5.664, 1.224, 9.463], [1.017, 6.368, 7.915], [5.783, 4.693, 5.856], [9.318, 7.638, 8.543], [9.941, 6.38, 11.872], [10.348, 4.913, 11.349], [2.886, 9.534, 11.709], [3.278, 0.621, 11.482], [10.258, 1.739, 13.065], [8.778, 4.847, 6.374], [6.76, 9.868, 11.244], [7.301, 9.563, 6.913], [8.658, 9.953, 6.134], [0.796, 3.849, 12.246], [2.817, 6.794, 12.273], [10.303, 7.266, 7.299], [7.246, 2.003, 11.434], [10.142, 0.188, 8.229], [4.367, 7.405, 7.604], [8.023, 2.978, 10.385], [7.586, 9.566, 8.515], [0.325, 8.695, 6.645], [10.347, 1.604, 8.996], [0.586, 2.57, 6.37], [9.02, 4.002, 11.147], [6.732, 8.081, 6.51], [9.562, 9.019, 10.718], [4.28, 7.847, 10.29], [9.489, 8.767, 19.982], [5.989, 6.044, 20.181], [2.49, 7.518, 21.567], [7.717, 5.267, 14.485], [4.231, 1.122, 21.991], [0.736, -0.318, 20.461], [5.982, 3.515, 19.984], [0.736, 4.931, 20.468], [5.901, 1.868, 16.216], [5.991, 7.518, 21.571], [4.128, 4.649, 18.201], [1.956, 4.173, 16.206], [7.737, -0.32, 20.468], [0.711, 7.389, 18.158], [7.735, 1.12, 21.996], [7.818, 2.13, 17.842], [0.739, 8.813, 21.934], [2.487, 6.044, 20.179], [5.927, 4.534, 16.335], [9.522, 3.278, 17.86], [2.486, 0.794, 20.175], [9.533, 7.092, 16.273], [9.483, 2.267, 21.572], [2.563, 8.3, 18.006], [4.237, -0.611, 18.323], [2.503, 1.655, 16.42], [7.641, 0.601, 16.497], [2.599, 8.209, 14.255], [2.484, 2.266, 21.568], [7.742, 8.814, 21.944], [3.912, 0.003, 14.619], [9.887, 1.971, 16.006], [4.239, 6.374, 21.991], [4.39, 7.342, 18.12], [4.28, 2.121, 18.133], [6.01, 3.238, 17.846], [0.751, 0.629, 16.748], [4.424, 5.952, 16.551], [0.736, 1.119, 21.992], [4.237, 4.931, 20.466], [9.488, 6.044, 20.18], [4.305, 0.633, 16.694], [2.468, 3.189, 17.88], [9.486, 0.797, 20.179], [0.734, 5.962, 16.669], [2.551, 6.83, 16.57], [4.241, 8.816, 21.942], [0.74, 6.372, 21.995], [2.486, 9.604, 16.468], [9.457, 8.48, 17.841], [5.994, 8.765, 19.986], [5.987, 0.793, 20.182], [7.796, 4.628, 18.193], [9.49, 7.518, 21.569], [7.736, 4.929, 20.469], [0.711, 4.689, 18.349], [3.94, 5.875, 14.506], [4.236, -0.32, 20.465], [7.727, 3.562, 21.945], [2.493, 8.765, 19.981], [6.013, 9.818, 16.363], [5.983, 2.268, 21.57], [7.754, -0.589, 18.284], [0.708, -0.614, 18.337], [6.097, 8.458, 17.883], [9.478, 3.517, 19.987], [7.741, 6.37, 21.996], [2.484, 3.515, 19.985], [7.802, 5.859, 16.317], [0.729, 3.562, 21.942], [4.232, 3.565, 21.942], [7.674, 0.523, 14.49], [7.768, 7.365, 18.056], [6.227, 3.46, 13.957], [6.063, 7.13, 16.17], [9.46, -0.583, 16.285], [9.549, -0.222, 13.892], [6.029, 8.972, 13.657], [0.501, 3.556, 14.711], [9.676, 4.544, 16.241], [0.701, 2.101, 18.191]]}, "run_times": ["melt and quench of 2 cells with the learned potential PET-MAD, 64 runs (153 atoms): 1,870 to 5,090 s each on 4 vCPUs (AMD EPYC, Intel Xeon).", "r²SCAN relaxation, 128 runs (153 atoms): 103 to 1,250 s each on 16 vCPUs (AMD EPYC, Intel Xeon).", "HSE06 single point, 4 runs (153 atoms): 381 to 768 s each on 16 vCPUs (AMD EPYC, Intel Xeon)."]}